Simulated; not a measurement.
{"formula": "CuFeCr4Se8", "space_group": "F-43m", "property": "magnetic ground state among collinear orders", "method": {"name": "r²SCAN", "program": "dft", "known_error": "On insulators without a U in our tests, it told rightly whether a magnet has a net moment or is an antiferromagnet in 124 of 135, missed measured ordered moments by 0.4 μB on average, and gave an order to 9 of 22 that really have none. Its competing phases and elements may have used one too. Put on one zero, their energies agreed within 0.13 meV per atom in nine of ten, but about one magnetic run in fifty ended in another state."}, "notes": ["The moments are spins alone, and a site's is that within a sphere whose radius is about 0.4 of its atom's shortest bond.", "A label such as Se1 counts that element's sites, in the structure's order.", "r²SCAN's large moments can open a gap in a chalcogenide or pnictide of Fe, Co or Ni that is really a metal, as FeSe is, though a real gap may also be over twice as wide."], "caution": "Some of these results are doubtful; see the notes after them.", "structure": {"cell": {"a": 10.448}, "sites": [["Cu", "4a", 0, 0, 0], ["Fe", "4c", 0.25, 0.25, 0.25], ["Cr", "16e", 0.6271, 0.6271, 0.6271], ["Se", "16e", 0.3826, 0.3826, 0.3826], ["Se", "16e", 0.8671, 0.8671, 0.8671]], "relaxed_in": "r²SCAN", "starting_structure": "a calculated one from the Materials Project"}, "values": {"magnetic_order": "ferrimagnetic", "kind_of_order_is_decided_in_this_method": true, "net_moment_μB_per_formula_unit": 7.0, "magnetisation_T": 0.29, "site_moments_μB": {"Cu": -0.13, "Fe": -3.52, "Cr": 2.86, "Se1": -0.15, "Se2": -0.15}, "list_of_orders": [{"order": "the ground state's order (spins opposed in none of the Cr–Cr pairs at 3.63 Å, none at 3.78 Å and all of the Cr–Fe pairs at 4.35 Å)", "energy_meV_per_magnetic_atom": -78}, {"order": "spins opposed in none of the Cr–Cr pairs at 3.63 Å, 2/3 at 3.78 Å and 2/3 of the Cr–Fe pairs at 4.35 Å", "energy_meV_per_magnetic_atom": -56}, {"order": "spins opposed in half of the Cr–Cr pairs at 3.63 Å, none at 3.78 Å and 3/4 of the Cr–Fe pairs at 4.35 Å", "energy_meV_per_magnetic_atom": -47}, {"order": "parallel spins", "energy_meV_per_magnetic_atom": 0}]}, "ground_state": {"method": "r²SCAN", "program": "dft", "energy_above_hull_meV_per_atom": 0}, "notes_on_the_results": {"notes": ["By their coarse meshes of k-points, the list's energies can be several meV off.", "Spins are parallel out to 3.76 Å, and opposed in all of the Cr–Fe pairs at 4.34 Å.", "This is the lowest state found from 12 collinear starts. The list's distances and energies, per Fe or Cr atom, are from rougher runs with fewer k-points, on the structure relaxed from parallel spins. With the two compared states relaxed and with the full k-points, this state lies 79 meV per Fe or Cr atom below parallel spins. The list leaves out further states, from −30 up."]}}